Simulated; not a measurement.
{"formula": "CaSiF6·2H2O", "space_group": "P2_1/c", "property": "spin–orbit splittings at the band edges", "method": {"name": "r²SCAN with spin–orbit coupling", "program": "dft", "known_error": "In our tests on 11 semiconductors with no atom heavier than tellurium, r²SCAN's split-off energies were typically 5% under the measured ones (in Carrier and Wei, arXiv:cond-mat/0403409), while its gaps are usually too narrow, and its spin splittings have had only one test against measurement (Sakano et al., arXiv:1205.3005)."}, "notes": ["The bands, and so the gap, were made self-consistent with spin–orbit coupling, with no atom moved.", "The crystal has an inversion, which with time reversal keeps every level twofold, so no band's spins are split.", "Coordinates of k are in the reciprocal axes of the conventional cell.", "The remaining notes are on the crystal's structure and ground state.", "The gap in r²SCAN is typically 20 to 30% too narrow, by our tests."], "values": {"r²SCAN_gap_without_the_coupling_eV": 7.6, "r²SCAN_gap_with_the_coupling_eV": 7.6, "valence_top_at": "near k = (0.25, 0, −0.33)", "conduction_bottom_at": "Γ", "valence_spin_splitting_meV": 0, "valence_spin_splitting_coefficient_α_eV_Å": 0, "conduction_spin_splitting_meV": 0, "conduction_spin_splitting_coefficient_α_eV_Å": 0}, "structure": {"cell": {"a": 5.68, "b": 9.107, "c": 11.133, "beta": 111.25}, "sites": [["Ca", "4e", 0.2065, 0.1864, 0.0467], ["H", "4e", 0.2322, 0.5978, 0.6762], ["H", "4e", 0.3347, 0.6469, 0.5707], ["H", "4e", 0.3413, 0.6406, 0.9511], ["H", "4e", 0.4721, 0.13, 0.4072], ["Si", "4e", 0.1357, 0.5379, 0.2345], ["O", "4e", 0.2126, 0.5816, 0.5868], ["O", "4e", 0.4754, 0.6931, 0.018], ["F", "4e", 0.0073, 0.6563, 0.3121], ["F", "4e", 0.0274, 0.6408, 0.1001], ["F", "4e", 0.1433, 0.5549, 0.8156], ["F", "4e", 0.2458, 0.0647, 0.8701], ["F", "4e", 0.2629, 0.0835, 0.6604], ["F", "4e", 0.4082, 0.6379, 0.2843]], "relaxed_in": "r²SCAN", "starting_structure": "a calculated one from the Materials Project"}, "ground_state": {"method": "r²SCAN", "program": "dft", "energy_above_hull_meV_per_atom": 0, "magnetic_order": "none"}, "notes_on_the_results": {"notes": ["Without the coupling, neither edge is a threefold level that lies clear of the other bands, so no split-off energy is given."]}, "run_times": {"this_property": ["r²SCAN+SOC single point with band energies (56 atoms, 16 k-points, with a search for the band edges over many further k-points): 40 s on 16 vCPUs (AMD EPYC)."]}}